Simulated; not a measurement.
{"reaction": "ReCp(C2Me2)(CO)2 → ReCp(C2Me2)(CO) + CO", "what": "Loss of CO from (2-butyne)dicarbonyl(cyclopentadienyl)rhenium as a neutral molecule, in the gas", "ligands": {"Cp": "cyclopentadienyl", "C2Me2": "2-butyne", "CO": "carbonyl"}, "about": "Each species is calculated as one uncharged molecule in vacuum, in its lowest form found, whatever its form in a real solid, liquid or vapour. Molecules are chosen to fill series, and some have never been made.", "series": ["Loss of CO from ReCp(CO)2Z (Z neutral) as a neutral molecule, in the gas"], "method": {"program": "The DFT code, in Gaussian basis sets, with all electrons and scalar relativity (X2C).", "structures": "Shapes, conformers and spins were searched with the learned potential OrbMol-v2. The lowest few of each spin were then relaxed in PBE0-D3(BJ), which also gave the harmonic vibrations. That used x2c-TZVPPall on C and H, and the energies' basis on other atoms.", "energies": "Single points on those structures, each with a search for lower electronic states, in x2c-TZVPPall (quadruple zeta from K on) with added diffuse functions, and with no counterpoise correction. Open shells are unrestricted, and so is a singlet where that lowers it. Each species has the spin that is lowest in ωB97M-V, which is the main method. ωB97M(2) is a double hybrid. Its second-order term can fail badly for a partly filled d shell, above all in the first row.", "CCSD(T)": "On restricted Hartree–Fock orbitals, in x2c-TZVPPall, plus MP2's change on going to x2c-QZVPPall with added diffuse functions. Hf to Hg instead have cc-pwCVTZ-PP and cc-pwCVQZ-PP, with core potentials. The valence is correlated, with any shells just under it, and the rest is frozen. It isn't extrapolated to a complete basis.", "thermal_terms": "An ideal gas at 1 bar, of rigid rotors with PBE0-D3(BJ)'s unscaled harmonic vibrations. The entropy of modes under about 100 cm⁻¹ is damped by Grimme's formula. Only one conformer counts, so entropies and free energies of floppy molecules are rough. All the methods share these terms, and the spin–orbit shift.", "charges_and_bond_orders": "Intrinsic charges and spin populations come from the DFT code's own form of intrinsic atomic orbitals, and bond orders are Wiberg–Mayer indices in similar orbitals.", "spin_orbit_coupling": "Its shift is that of self-consistent two-component PBE0, in a triple-zeta basis with spin–orbit core potentials on heavy atoms. A light degenerate radical has its first-order lowering instead, and a free F, Cl or Br atom has its hydride's shift plus that lowering (an atom's from the DFT code's built-in PBE atom)."}, "check_against_measurements": "This reaction counts as unchecked, as the check had too few cases like it. On 25 measured binding enthalpies of neutral ligands (mostly CO on transition metals, and amines and ethers on group 13), ωB97M-V is off by a mean of 13 kJ/mol (12%), and misses the marks that were set beforehand.", "check_of_the_search": "Of 139 random reactions that were searched again, with 2.5 times the effort and other random starts, 0 of 263 species and 2 of 32 saddles came out over 4 kJ/mol lower. The largest fall in a barrier was 41 kJ/mol (13%). The reaction enthalpies moved by a mean of 0.1 kJ/mol (0.04%). That leaves out 1 whose repeat hadn't ended.", "products_less_reactants": {"enthalpy_at_298_K_kJ_per_mol": {"ωB97M-V": 130.5, "PBE0-D3(BJ)": 166.1, "r²SCAN-D4": 176.9, "ωB97M(2)": 142.9, "CCSD(T)": 136.7}, "agreement": "The 5 values agree on its sign. They span 46 kJ/mol, or 35% of ωB97M-V's.", "its_parts_kJ_per_mol": {"ωB97M-V electronic energy": 138.9, "spin–orbit shift": -1.4, "PBE0-D3(BJ) zero-point energy": -10.6, "heating to 298 K": 3.7}, "PBE0-D3(BJ)_entropy_at_298_K_J_per_mol_K": 172, "ωB97M-V_Gibbs_energy_at_1_bar_kJ_per_mol": {"298 K": 79, "500 K": 45, "700 K": 12}, "D3(BJ)_dispersion's_part_of_PBE0's_value_kJ_per_mol": 13.0}, "the_broken_bond_in_PBE0-D3(BJ)": {"ligand": "CO", "distances_Å": {"Re–C": 1.892}, "bond_order": 1.21, "relaxed_force_constant_N_per_m": 407, "ligand's_intrinsic_charge_e": -0.14, "ligand's_Bader_charge_e": -0.35, "electronic_energy_to_part_the_unrelaxed_fragments_kJ_per_mol": 334, "their_relaxation_afterwards_kJ_per_mol": {"the rest": -155, "the ligand": -5}}, "ceilings_on_the_rate": {"method": "A rough ceiling, as no path was searched: the equilibrium constant, times the rate at which the two products would rejoin if every collision of hard spheres 5 Å across did so, and at most kT/h. A barrier to rejoining, a change of spin or the need to line up makes the real rate lower, perhaps by powers of ten. It's the forward rate alone, in the high-pressure limit, so a small molecule at a reactor's pressure can be far slower, and a surface far faster. The rates aren't checked against measurements, and an error of 10 kJ/mol changes one 8-fold at 300 °C. The methods share their entropies, whose error can be tenfold too, and isn't in the spread.", "200 °C": {"log10_of_the_rate_per_s": {"ωB97M-V": 4.4, "PBE0-D3(BJ)": 0.5, "r²SCAN-D4": -0.7, "ωB97M(2)": 3.0, "CCSD(T)": 3.7}, "spread_across_methods_in_powers_of_ten": 5.1, "in_ωB97M-V": {"set_by": "the products' parting", "ΔH_kJ_per_mol": 130, "log10_of_the_prefactor_of_exp(−ΔH/RT)_per_s": 18.7}}, "300 °C": {"log10_of_the_rate_per_s": {"ωB97M-V": 6.8, "PBE0-D3(BJ)": 3.6, "r²SCAN-D4": 2.6, "ωB97M(2)": 5.7, "CCSD(T)": 6.3}, "spread_across_methods_in_powers_of_ten": 4.2, "in_ωB97M-V": {"set_by": "the products' parting", "ΔH_kJ_per_mol": 129, "log10_of_the_prefactor_of_exp(−ΔH/RT)_per_s": 18.5}}, "400 °C": {"log10_of_the_rate_per_s": {"ωB97M-V": 8.5, "PBE0-D3(BJ)": 5.8, "r²SCAN-D4": 4.9, "ωB97M(2)": 7.6, "CCSD(T)": 8.0}, "spread_across_methods_in_powers_of_ten": 3.6, "in_ωB97M-V": {"set_by": "the products' parting", "ΔH_kJ_per_mol": 128, "log10_of_the_prefactor_of_exp(−ΔH/RT)_per_s": 18.4}}}, "species": [{"species": "ReCp(C2Me2)(CO)2", "name": "(2-butyne)dicarbonyl(cyclopentadienyl)rhenium", "formula": "C11H11O2Re", "spin": "singlet", "spins_tried": ["singlet", "triplet", "quintet"], "starts_relaxed": {"by the learned potential": 46, "by DFT, until clearly higher": 7}, "in_PBE0-D3(BJ)": {"bonds_to_the_centre": [{"ligand": "Cp", "count": 1, "binds": "by 5 of its 5 possible donor atoms", "distances_Å": {"Re–C": [2.273, 2.288, 2.289, 2.328, 2.329]}, "sum_of_those_bonds'_orders": 1.26, "ligand's_intrinsic_charge_e": -0.26}, {"ligand": "C2Me2", "count": 1, "binds": "by 2 of its 2 possible donor atoms", "distances_Å": {"Re–C": [2.185, 2.186]}, "sum_of_those_bonds'_orders": 1.0, "ligand's_intrinsic_charge_e": -0.15}, {"ligand": "CO", "count": 2, "distances_Å": {"Re–C": 1.891}, "bond_order": 1.21, "relaxed_force_constant_N_per_m": 408, "ligand's_intrinsic_charge_e": -0.14}], "angles_degrees": {"C–Re–C": [83], "C–Re–C2Me2": [96], "C–Re–Cp": [126], "C2Me2–Re–Cp": [120]}, "centre's_charge_e": {"intrinsic": 0.69, "Bader": 1.24}, "dipole_moment_D": 4.39, "highest_filled_level_eV": -5.36, "orbital_gap_eV": 4.91, "zero_point_energy_kJ_per_mol": 495.3, "entropy_at_298_K_J_per_mol_K": 510, "strongest_harmonic_infrared_bands_[cm⁻¹,km/mol]": [[1047, 65], [2001, 1019], [2039, 171], [2070, 869], [3036, 75]], "atoms_Å": "Re 0.000 0.000 0.000; C -1.649 1.221 0.978; C -1.167 0.294 1.947; C 0.181 0.615 2.238; C 0.546 1.738 1.450; C -0.579 2.109 0.671; H -2.648 1.265 0.579; H -1.736 -0.507 2.393; H 0.823 0.090 2.927; H 1.512 2.216 1.435; H -0.621 2.932 -0.024; C 2.102 -2.497 0.901; C 1.801 -1.209 0.266; C 2.131 -0.215 -0.434; C 3.109 0.532 -1.232; H 1.856 -2.480 1.966; H 3.159 -2.752 0.794; H 1.504 -3.293 0.451; H 4.094 0.062 -1.191; H 3.203 1.563 -0.880; H 2.790 0.582 -2.276; C -0.826 -1.637 -0.464; O -1.355 -2.629 -0.724; C -0.167 0.346 -1.852; O -0.285 0.586 -2.975"}}, {"species": "ReCp(C2Me2)(CO)", "name": "(2-butyne)(carbonyl)(cyclopentadienyl)rhenium", "formula": "C10H11ORe", "spin": "singlet", "spins_tried": ["singlet", "triplet", "quintet"], "starts_relaxed": {"by the learned potential": 46, "by DFT, until clearly higher": 5}, "in_PBE0-D3(BJ)": {"bonds_to_the_centre": [{"ligand": "Cp", "count": 1, "binds": "by 5 of its 5 possible donor atoms", "distances_Å": {"Re–C": [2.221, 2.228, 2.239, 2.263, 2.264]}, "sum_of_those_bonds'_orders": 1.76, "ligand's_intrinsic_charge_e": -0.25}, {"ligand": "C2Me2", "count": 1, "binds": "by 2 of its 2 possible donor atoms", "distances_Å": {"Re–C": [1.991, 2.02]}, "sum_of_those_bonds'_orders": 1.56, "ligand's_intrinsic_charge_e": -0.21}, {"ligand": "CO", "count": 1, "distances_Å": {"Re–C": 1.912}, "bond_order": 1.12, "relaxed_force_constant_N_per_m": 374, "ligand's_intrinsic_charge_e": -0.12}], "angles_degrees": {"C–Re–C2Me2": [95], "C–Re–Cp": [116], "C2Me2–Re–Cp": [148]}, "centre's_charge_e": {"intrinsic": 0.59, "Bader": 1.11}, "dipole_moment_D": 2.53, "highest_filled_level_eV": -5.04, "orbital_gap_eV": 4.34, "zero_point_energy_kJ_per_mol": 471.3, "entropy_at_298_K_J_per_mol_K": 484, "strongest_harmonic_infrared_bands_[cm⁻¹,km/mol]": [[509, 32], [842, 27], [2051, 955], [3042, 65], [3112, 25]], "atoms_Å": "Re 0.000 0.000 0.000; C -1.581 1.231 1.051; C -0.492 2.061 0.668; C -0.437 2.059 -0.761; C -1.433 1.162 -1.248; C -2.157 0.675 -0.126; H -1.888 1.032 2.064; H 0.120 2.643 1.337; H 0.276 2.599 -1.364; H -1.650 0.937 -2.280; H -2.982 -0.017 -0.166; C 2.147 -2.575 0.202; C 1.559 -1.273 -0.163; C 1.791 -0.180 -0.851; C 2.824 0.440 -1.705; H 2.482 -2.553 1.242; H 3.006 -2.816 -0.428; H 1.415 -3.379 0.124; H 3.573 -0.282 -2.038; H 3.335 1.224 -1.142; H 2.379 0.916 -2.580; C -0.539 -1.509 1.042; O -0.875 -2.414 1.671"}}, {"species": "CO", "name": "carbon monoxide", "formula": "CO", "smiles": "[C-]#[O+]", "spin": "singlet"}], "run_times": ["search over shapes, conformers and spins, with the learned potential OrbMol-v2, 3 runs (2 to 25 atoms): 11 to 376 s each on 4 vCPUs (AMD EPYC, Intel Xeon).", "PBE0-D3(BJ) relaxations and vibrations, in the DFT code, 2 runs (23 to 25 atoms): 1,089 to 1,247 s each on 16 vCPUs (AMD EPYC).", "single points in four functionals, with PBE0's charges and bond orders, in the DFT code, 2 runs (23 to 25 atoms): 268 to 489 s each on 16 vCPUs (AMD EPYC).", "PBE0-D3(BJ) relaxations and vibrations, in the DFT code (2 atoms): 6 s on 4 vCPUs (AMD EPYC).", "single points in four functionals, with PBE0's charges and bond orders, in the DFT code (2 atoms): 9 s on 4 vCPUs (AMD EPYC).", "PBE0 single points without and with spin–orbit coupling, in the DFT code, 2 runs (23 to 25 atoms): 40 to 43 s each on 8 vCPUs (AMD EPYC).", "CCSD(T) in a triple-zeta basis, and MP2 in a quadruple-zeta one, in the DFT code, 2 runs (23 to 25 atoms): 42 to 75 s each on one H200.", "PBE0 single points without and with spin–orbit coupling, in the DFT code (2 atoms): 3 s on 4 vCPUs (AMD EPYC).", "CCSD(T) in a triple-zeta basis, and MP2 in a quadruple-zeta one, in the DFT code (2 atoms): 3 s on 4 vCPUs (AMD EPYC).", "PBE0-D3(BJ) single points of the two unrelaxed fragments, in the DFT code (23 atoms): 81 s on 8 vCPUs (AMD EPYC)."]}